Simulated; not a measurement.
{"formula": "ScCrTeO6", "space_group": "P-31c", "property": "magnetic ground state among collinear orders", "method": {"name": "r²SCAN+U (U = 1 eV on Cr)", "program": "dft", "known_error": "On oxides and halides with a U in our tests, it told rightly whether a magnet has a net moment or is an antiferromagnet in 158 of 184, missed measured ordered moments by 0.3 μB on average, and gave an order to 10 of 11 that really have none. Its competing phases and elements may have used one too. Put on one zero, their energies agreed within 0.13 meV per atom in nine of ten, but about one magnetic run in fifty ended in another state."}, "notes": ["The moments are spins alone, and a site's is that within a sphere whose radius is about 0.4 of its atom's shortest bond.", "The values with spin–orbit coupling rest on a further run, with no atom moved and the spins started along c. All the others leave it out.", "In our tests on oxides, the gap in r²SCAN with a U missed measured ones by 0.5 eV on average, and was about as often too wide as too narrow."], "caution": "Some of these results are doubtful; see the notes after them.", "structure": {"cell": {"a": 5.056, "c": 9.101}, "sites": [["Sc", "2b", 0, 0, 0], ["Cr", "2c", "1/3", "2/3", 0.25], ["Te", "2d", "2/3", "1/3", 0.25], ["O", "12i", 0.0085, 0.3537, 0.6341]], "relaxed_in": "r²SCAN+U (U = 1 eV on Cr)", "starting_structure": "a calculated one from the Open Quantum Materials Database"}, "values": {"magnetic_order": "antiferromagnetic", "kind_of_order_is_decided_in_this_method": true, "net_moment_μB_per_formula_unit": 0.0, "site_moments_μB": {"Cr": [2.42, -2.42]}, "with_spin_orbit": {"sizes_of_spin_moments_μB": {"Cr": 2.41}}, "without_it_on_the_same_k_points": {"sizes_of_spin_moments_μB": {"Cr": 2.42}}, "list_of_orders": [{"order": "the ground state's order (spins opposed in 2/3 of the Cr–Cr pairs at 5.06 Å and 1/3 at 5.41 Å)", "energy_meV_per_magnetic_atom": -6.7}, {"order": "spins opposed in 2/3 of the Cr–Cr pairs at 5.06 Å and half at 5.41 Å", "energy_meV_per_magnetic_atom": -6.5}, {"order": "spins opposed in 2/3 of the Cr–Cr pairs at 5.06 Å and 2/3 at 5.41 Å", "energy_meV_per_magnetic_atom": -6.4}, {"order": "parallel spins", "energy_meV_per_magnetic_atom": 0}]}, "ground_state": {"method": "r²SCAN+U", "program": "dft", "energy_above_hull_meV_per_atom": 21}, "notes_on_the_results": {"notes": ["By their coarse meshes of k-points, the list's energies can be several meV off.", "Spins are opposed in 2/3 of the Cr–Cr pairs at 5.06 Å and in 1/3 at 5.41 Å. The spins form (100) layers 1.5 to 2.9 Å apart, two up and two down.", "This is the lowest state found from seven collinear starts. The list's distances and energies, per Cr, are from rougher runs with fewer k-points, on the structure relaxed from parallel spins. With the full k-points, and relaxed only where that promised a gain, this state lies 6.7 meV per Cr below parallel spins. Relaxing this order promised next to no gain, so its structure is the one to which the parallel start relaxed. The list leaves out further states, from +0.2 up."]}}